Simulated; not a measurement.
{"formula": "Mn4InAlC2", "space_group": "P-6m2", "property": "relaxed structure and formation energy", "method": {"name": "r²SCAN", "program": "dft", "known_error": "On magnetic metals in our tests, it missed measured formation enthalpies by 0.08 eV per atom and volumes by 2% on average. Its competing phases and elements may have used any of our builds. Put on one zero, their energies agreed within 0.13 meV per atom in nine of ten, but about one magnetic run in fifty ended in another state."}, "notes": ["A learned potential took the relaxation's first steps, and DFT finished it. No distortion of lower symmetry was looked for, except any that an order of spins or orbitals brings, so the crystal may be unstable against one.", "The hull is built from a list of measured and predicted phases of these elements, in the same method. Most of those were relaxed by a learned potential and then loosely by DFT, which in a few left the potential's cell as it was.", "In our tests the cohesive energies of 22 transition metals missed by 0.4 eV per atom on average, and a compound carries its elements' errors in proportion.", "The states at the Fermi level are averaged over about 0.1 eV.", "A label such as Mn1 counts that element's sites, in the structure's order.", "Our list of phases has no other structure of this formula, so none was compared.", "r²SCAN can give a metal moments that are too large, or that the real one lacks, and can choose the wrong order."], "structure": {"cell": {"a": 2.94, "c": 12.933}, "sites": [["Mn", "2g", 0, 0, 0.3384], ["Mn", "2h", "1/3", "2/3", 0.1777], ["In", "1a", 0, 0, 0], ["Al", "1d", "1/3", "2/3", 0.5], ["C", "2i", "2/3", "1/3", 0.257]], "relaxed_in": "r²SCAN", "before_relaxation": {"source": "a calculated one from the Open Quantum Materials Database", "space_group": "P-6m2", "cell": {"a": 2.94, "c": 12.721}, "sites": [["Mn", "2g", 0, 0, 0.3408], ["Mn", "2h", "1/3", "2/3", 0.1803], ["In", "1a", 0, 0, 0], ["Al", "1d", "1/3", "2/3", 0.5], ["C", "2i", "2/3", "1/3", 0.2591]]}}, "values": {"formation_energy_eV_per_atom": -0.112, "energy_above_hull_meV_per_atom": 38, "cohesive_energy_eV_per_atom": 4.38, "band_gap_eV": 0.0, "states_at_fermi_level_per_eV_per_atom": 0.4, "unenhanced_sommerfeld_coefficient_mJ_per_K2_per_mol_of_atoms": 0.95, "density_g_per_cm3": 6.61, "volume_Å3_per_atom": 12.11, "magnetic_order": "antiferromagnetic", "kind_of_order_is_decided_in_this_method": true, "net_moment_μB_per_formula_unit": 0.0, "dimensions_of_bonding": 3, "is_polar": false, "nearest_neighbours_Å": {"Mn–C": 1.98, "Mn–Al": 2.69, "Mn–In": 2.86}, "neighbours": {"Mn1": "3 C at 2.00 Å, 9 Mn (3 at 2.68 and 6 at 2.94 Å) and 3 Al at 2.69 Å", "Mn2": "3 C at 1.98 Å, 9 Mn (3 at 2.68 and 6 at 2.94 Å) and 3 In at 2.86 Å", "In": "6 Mn at 2.86 Å and 6 In at 2.94 Å [anticuboctahedron]", "Al": "6 Mn at 2.69 Å and 6 Al at 2.94 Å [anticuboctahedron]", "C": "6 Mn (3 at 1.98 and 3 at 2.00 Å) [CMn₆ octahedron, angles 85 to 96°]"}, "lowest_mixture_of_other_formulas": [{"formula": "Mn3InC", "space_group": "Pm-3m", "share_of_atoms": 0.625, "formation_energy_eV_per_atom": -0.112, "structure_is_from": "the Materials Project"}, {"formula": "MnAl", "space_group": "P4/mmm", "share_of_atoms": 0.25, "formation_energy_eV_per_atom": -0.324, "structure_is_from": "the Materials Project"}, {"formula": "C", "share_of_atoms": 0.125}], "energy_above_that_mixture_meV_per_atom": 38}, "notes_on_the_results": {"notes": ["Through its 3 C, each Mn shares edges with 3 Mn, and corners with 9 Mn (Mn–C–Mn 95 to 179°). That count leaves out In and Al.", "The formation energy is relative to antiferromagnetic δ-Mn (lower in r²SCAN than its usual form), tetragonal In, fcc Al and graphite."]}, "run_times": {"relaxation_and_ground_state": ["The learned potential PET-OMat, first guess at the structure, which DFT may not use (8 atoms): 8 s on 4 vCPUs (AMD EPYC).", "r²SCAN single point, 18 runs: from 3 s (8 atoms, 432 k-points, light settings) to 18 s (8 atoms, 1,156 k-points, spin-polarised) on 4 vCPUs (AMD EPYC), summing to 2.5 min.", "r²SCAN single point, 10 runs (spin-polarised): from 10 s (16 atoms, 216 k-points, light settings) to 20 s (16 atoms, 288 k-points, light settings) on 16 vCPUs, summing to 2.3 min.", "r²SCAN relaxation, 5 runs (spin-polarised): from 8 s (8 atoms, 507 k-points, 6 steps) to 29 s (16 atoms, 338 k-points, 7 steps) on 16 vCPUs, summing to 76 s.", "r²SCAN single point with band energies (8 atoms, 1,156 k-points, bands at 259 k-points, spin-polarised): 13 s on 16 vCPUs (AMD EPYC).", "Together these used 71 vCPU-minutes."]}}